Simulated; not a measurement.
{"formula": "Sc2AuC", "space_group": "P6_3/mmc", "property": "magnetic moments under pressure", "method": {"name": "r²SCAN, from cells of slightly less and more volume with the shape and atoms relaxed, at 0 K", "program": "dft", "known_error": "In our tests of r²SCAN on three strongly magnetic metals, the net moment's fall with pressure was within 12% of the measured one in two of them, but three times too small in YFe₂, and in 29 crystals whose d ln m/d ln V was 1 or more, another meta-GGA found no magnetic order in half, and typically differed by a factor of two in the rest."}, "notes": ["The values leave out spin–orbit coupling."], "caution": "The crystal's structure or ground state is in some doubt; see the notes after the results.", "structure": {"cell": {"a": 3.408, "c": 13.323}, "sites": [["Sc", "4f", "1/3", "2/3", 0.5901], ["Au", "2c", "1/3", "2/3", 0.25], ["C", "2a", 0, 0, 0]], "relaxed_in": "r²SCAN", "starting_structure": "a calculated one from the Open Quantum Materials Database"}, "values": {"log_moment_slope_with_log_volume": 3.64, "hydrostatic_bulk_modulus_GPa": 111}, "ground_state": {"method": "r²SCAN", "program": "dft", "energy_above_hull_meV_per_atom": 31, "magnetic_order": "antiferromagnetic", "kind_of_order_is_decided_in_this_method": false}, "notes_on_the_results": {"notes": ["With 2% less and more volume (steps of 0.02 in ln V), and the shape and atoms relaxed, in the same magnetic order, the pressure changes by +2.32 and −2.12 GPa, which is a bulk modulus of 111 GPa. Each 1% of volume changes a by 0.28% and c by 0.44%.", "The integral of the spin density's size, which is 0.11 μB per atom, changes by −7.73% when squeezed and by +6.82% when stretched, so d ln m/d ln V is 3.64.", "The remaining notes are on the crystal's structure and ground state.", "The magnetic order is undecided, since the lowest states are too close to rank with confidence. Only some starts reach its moments, and DFT often gives such a metal moments that the real one lacks, so this one's may not be real."]}, "run_times": {"this_property": ["r²SCAN relaxation in a fixed cell, 7 runs (8 atoms, 900 k-points, spin-polarised): from 16 s (1 step) to 25 s (3 steps) on 16 vCPUs (AMD EPYC), summing to 2.4 min."]}}